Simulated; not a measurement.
{"formula": "SrCrN2", "space_group": "Cmce", "property": "band gap", "method": {"name": "HSE06, without phonons or spin–orbit coupling", "program": "dft", "known_error": "In our tests on 44 magnetic insulators of 3d metals, HSE06 missed the measured gap, mostly an edge of absorption, by 0.7 eV on average, and was usually too wide."}, "notes": ["Whether the gap is direct is judged in the zone of the magnetic cell, which is twice as large as the crystal's primitive cell and folds its bands.", "HSE06 can open a false gap in a magnetic chalcogenide, pnictide or intermetallic compound of V, Cr, Fe, Co or Ni that is really a metal, or make a real gap far too wide: in one of our tests three times the measured one.", "The remaining notes are on the crystal's structure and ground state.", "r²SCAN can give a metal moments that are too large, or that the real one lacks, and can choose the wrong order."], "caution": "The crystal's structure or ground state is in some doubt; see the notes after the results.", "structure": {"cell": {"a": 5.626, "b": 11.215, "c": 7.399}, "sites": [["Sr", "8f", 0, 0.1694, 0.0712], ["Cr", "8f", 0, 0.058, 0.6409], ["N", "8e", 0.25, 0.3763, 0.25], ["N", "8f", 0, 0.1072, 0.402]], "relaxed_in": "r²SCAN", "starting_structure": "a guess, made by putting other elements into a structure that a learned potential had relaxed, and scaling its cell"}, "values": {"band_gap_eV": 1.22, "gap_type": "indirect", "least_direct_gap_eV": 1.31}, "ground_state": {"method": "r²SCAN", "program": "dft", "energy_above_hull_meV_per_atom": 92, "band_gap_eV": 0.0, "magnetic_order": "antiferromagnetic"}, "notes_on_the_results": {"notes": ["The structure was relaxed as a metal's, since r²SCAN leaves it no gap.", "The remaining notes are on the crystal's structure and ground state.", "Another structure of this formula, one from the Materials Project in space group P2_1/c, lies 9 meV per atom below the crystal.", "The ground state's bands, in r²SCAN, touch or overlap only slightly, and that functional can close a real gap."]}, "run_times": {"this_property": ["HSE06 single point with band energies (32 atoms, 32 k-points, bands at 7 k-points, spin-polarised): 1.9 min on 32 vCPUs (AMD EPYC)."]}}